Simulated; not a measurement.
{"formula": "PtAlTaO6", "space_group": "P4_2nm", "property": "electronic permittivity and Born charges", "method": {"name": "HSE06 perturbation theory, with the ions held, on the structure from r²SCAN", "program": "dft", "known_error": "In our tests of HSE06 on 19 crystals without moments, the electronic permittivity was typically 2% from the measured one, and at worst 35% too low."}, "notes": ["The indices and the reflectance, at normal incidence, hold well below the gap and above the vibrations, and the polarisability is by Clausius and Mossotti's relation. A single permittivity is a mean over directions, and the single index and the reflectance follow from the mean electronic permittivity. The principal indices are listed lowest first, and the birefringence is their spread.", "Tensors have x along a and y in the plane of a and b, and a Born tensor is that of the atom at its site's listed position, with a row for each direction of the field. An element's sites are numbered in the structure's order.", "The structure's stability wasn't tested in HSE06.", "The values leave out spin–orbit coupling.", "The remaining notes are on the crystal's structure and ground state.", "In our tests on compounds of Rh, Ir, Pd, Pt or Au with oxygen or a halogen, the gap in r²SCAN was typically 30 to 50% narrower than HSE06's, which may itself be too wide."], "caution": "Some of these results are doubtful; see the notes after them.", "structure": {"cell": {"a": 4.58, "c": 9.005}, "sites": [["Pt", "2a", 0, 0, 0], ["Al", "2a", 0, 0, 0.334], ["Ta", "2a", 0, 0, 0.6698], ["O", "4c", 0.1902, 0.1902, 0.4968], ["O", "4c", 0.1906, 0.1906, 0.1745], ["O", "4c", 0.2064, 0.2064, 0.8287]], "relaxed_in": "r²SCAN", "starting_structure": "a calculated one from the Alexandria database"}, "values": {"electronic_permittivity": 5.18, "refractive_index": 2.28, "principal_refractive_indices": [2.223, 2.223, 2.379], "birefringence": 0.156, "reflectance_below_the_gap": 0.152, "electronic_polarisability_Å3_per_formula_unit": 13.1, "electronic_permittivity_tensor": [[4.94, 0, 0], [0, 4.94, 0], [0, 0, 5.66]], "born_charges_e": [{"site": "Pt", "mean": 3.38, "tensor": [[3.18, -0.83, 0], [-0.83, 3.18, 0], [0, 0, 3.78]]}, {"site": "Al", "mean": 3.58, "tensor": [[3.49, -0.62, 0], [-0.62, 3.49, 0], [0, 0, 3.76]]}, {"site": "Ta", "mean": 7.09, "tensor": [[6.67, -0.76, 0], [-0.76, 6.67, 0], [0, 0, 7.94]]}, {"site": "O1", "mean": -2.47, "tensor": [[-2.52, -1.44, 0.72], [-1.44, -2.52, 0.72], [0.28, 0.28, -2.37]]}, {"site": "O2", "mean": -2.3, "tensor": [[-2.36, -1.25, -0.21], [-1.25, -2.36, -0.21], [-0.63, -0.63, -2.18]]}, {"site": "O3", "mean": -2.26, "tensor": [[-1.79, -0.78, 0.04], [-0.78, -1.79, 0.04], [-0.16, -0.16, -3.19]]}]}, "ground_state": {"method": "r²SCAN", "program": "dft", "energy_above_hull_meV_per_atom": 28, "magnetic_order": "none"}, "notes_on_the_results": {"notes": ["Where the gap without exact exchange is narrow or closed, as it is here, HSE06's electronic permittivity can be far off."]}, "run_times": {"this_property": ["HSE06 single point (18 atoms, 32 k-points): 12 s on 16 vCPUs (AMD EPYC).", "HSE06 DFPT permittivity and Born charges with their ground state (18 atoms, 32 k-points): 2.9 min on 16 vCPUs (AMD EPYC).", "Together these used 49 vCPU-minutes."]}}